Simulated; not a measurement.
{"formula": "BaCa2Y", "space_group": "P4/mmm", "property": "magnetic ground state among collinear orders", "method": {"name": "r²SCAN", "program": "dft", "known_error": "On metals with no moment on V to Ni or in an f shell in our tests, it told rightly whether a magnet has a net moment or is an antiferromagnet in 4 of 7, gave moments to 7 of 18 that have no magnetic order, and made weak magnets' moments several times too large. Its competing phases and elements may have used any of our builds. Put on one zero, their energies agreed within 0.13 meV per atom in nine of ten, but about one magnetic run in fifty ended in another state."}, "notes": ["The moments are spins alone, and a site's is that within a sphere whose radius is about 0.4 of its atom's shortest bond."], "caution": "Some of these results are doubtful; see the notes after them.", "structure": {"cell": {"a": 4.298, "c": 9.645}, "sites": [["Ba", "1a", 0, 0, 0], ["Ca", "2h", 0.5, 0.5, 0.2926], ["Y", "1b", 0, 0, 0.5]], "relaxed_in": "r²SCAN", "starting_structure": "a calculated one from the Alexandria database"}, "values": {"magnetic_order": "antiferromagnetic", "kind_of_order_is_decided_in_this_method": true, "net_moment_μB_per_formula_unit": 0.0, "site_moments_μB": {"Y": [0.2, -0.2]}, "list_of_orders_from_another_structure_or_filling": [{"order": "an order that has the ground state's share of opposed spins among its nearest pairs (spins opposed in half of the Y–Y pairs at 4.25 Å and all at 9.76 Å)", "energy_meV_per_magnetic_atom": -17.6}, {"order": "spins opposed in half of the Y–Y pairs at 4.25 Å and half at 9.76 Å", "energy_meV_per_magnetic_atom": -7.6}, {"order": "no moments", "energy_meV_per_magnetic_atom": 0}]}, "ground_state": {"method": "r²SCAN", "program": "dft", "energy_above_hull_meV_per_atom": null}, "notes_on_the_results": {"notes": ["By their coarse meshes of k-points, the list's energies can be several meV off.", "The runs in the list of orders may have had another structure, spin state or filling of the orbitals than the ground state, so their energies needn't measure the coupling of its spins.", "Spins are opposed in half of the Y–Y pairs at 4.30 Å and in all at 6.08 Å. The spins form alternating (101) layers, 3.9 Å apart. Only some starts reach its moments, and DFT often gives such a metal moments that the real one lacks, so this one's may not be real.", "This is the lowest state found from eight collinear starts and from another calculation's result. The list's distances and energies, per Y, are from rougher runs with fewer k-points, on the structure relaxed from parallel spins. With the two compared states relaxed and with the full k-points, this state lies 56 meV per Y below the state without moments.", "In its magnetic order, a distortion strains the crystal by up to 0.3%, which is averaged out in the structure that is given.", "The search for the ground state also went on from the structure and moments of another calculation of this crystal, which had ended lower than its usual starts, and whose times aren't counted here."]}}